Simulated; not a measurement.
{"title": "Selective deposition: CoCp(CO)₂ [dicarbonyl(cyclopentadienyl)cobalt] on a layer of the inhibitor SiMe₂(NMe₂)₂ [bis(dimethylamino)dimethylsilane] on amorphous SiO₂ with 4.1 OH per nm²", "layer": {"each_molecule_binds_by": "SiMe₂(NMe₂)₂ + H* → SiC₄H₁₂N* + C₂H₇N", "molecules_in_the_full_cell": 3, "molecules_per_nm2": 2.1, "note": "The layer is taken as given here, whether or not it would form and last at a process's temperature."}, "notation": "A star marks what is bound to the surface, and an inhibitor's group is written as its formula in square brackets.", "series": [{"series": "Selective deposition: CoCp(CO)₂ [dicarbonyl(cyclopentadienyl)cobalt] on a layer of SiMe₂(NMe₂)₂ [bis(dimethylamino)dimethylsilane] on each surface", "what_changes": "the surface"}, {"series": "Selective deposition: each precursor on a layer of SiMe₂(NMe₂)₂ [bis(dimethylamino)dimethylsilane] on amorphous SiO₂ with 4.1 OH per nm²", "what_changes": "the precursor"}, {"series": "Selective deposition: CoCp(CO)₂ [dicarbonyl(cyclopentadienyl)cobalt] on a layer of each inhibitor on amorphous SiO₂ with 4.1 OH per nm²", "what_changes": "the inhibitor"}], "method": {"slab": "The slab was cut from a glass that the learned potential PET-MAD-S 1.6 quenched from the melt, and that r²SCAN+rVV10 relaxed to zero stress. Its lower part is held, and the cut bonds there are capped with H or OH. That potential chose which silanols to condense, and annealed the top, and r²SCAN+rVV10 then chose among several forms. Learned potentials proposed the layer's packing. For this record DFT relaxed all but the 34 held atoms of the slab's 152 (Si₃₂C₁₂H₄₅N₃O₆₀), in a periodic cell of 12.05 by 12.04 Å at 91° (1.45 nm²) that is 30 Å high. Those atoms and that height are the full layer's.", "dft": "Plane-wave PAW DFT in our DFT code, with a cutoff of 540 eV (around which the plane waves fade out), the Γ point alone, Gaussian smearing of 0.01 eV and a dipole correction. Each gas is one molecule in a box, at the same cutoff. Structures were converged on r²SCAN+rVV10's own forces, to 0.05 eV/Å, or at worst 0.1, unless a doubt says otherwise, by our optimiser, in which a learned potential only chooses the next point. Each energy is then a single point with a search for lower electronic states, magnetic ones included. The values in HSE06-D3(BJ), optB88-vdW, rev-vdW-DF2 and ωB97M-V are such single points on r²SCAN+rVV10's structures, and not those methods' own minima or saddles. VASP 6.6.1 repeated r²SCAN+rVV10's single points, with its own PAW datasets and a cutoff of 600 eV.", "search": "The structures were proposed by the potential PET-MAD (PET-MAD-S 1.6, learned from r²SCAN without spin), with D3(BJ) added. For binding, the whole precursor was dropped on the layer from up to 32 starts, and the lowest were briefly annealed with the layer. A reaction's own start counts as bound too, unless the potential's way in to it has a hump that would hinder it. A lower start behind such a hump is noted, or listed as a reaction if it binds by over 1.8 eV. Each search's energies count from the lowest, in DFT, of a few forms of the layer alone, among them any lower one that it had itself made. These reactions were searched, unless a note says otherwise: the sort that is fastest on the clean face and up to two others, at the roomiest places that the layer leaves, and the likeliest of a few sorts of attack on the inhibitor. For each, the precursor was lowered into the layer from up to 32 starts, held with its bonds half made, and annealed. The lowest structures were climbed to saddles, or scanned along those bonds. Where the top was low, the precursor was also drawn back out by stages, to look for a higher point on its way in. DFT then converged the best path's top and its products, but didn't follow the path between them. A saddle has a negative curvature in DFT along the reacting bonds, and may have soft unstable motions besides. Where none was reached, the top is a structure that springs held, without the springs' energy, which can lie above or below the true saddle. Where the way in has a top too, the values are for the one whose free energy at 500 K is estimated to be higher, and each rate takes whichever is higher by its own method and temperature. A second learned potential also annealed some of the best structures, and its structure is used where DFT found that clearly lower. A lower pose or path, or another reaction altogether, may exist.", "warnings": "The optimiser's points go through the program's interface for dynamics, which can warn of a trajectory's energy whenever the search jumps to an unrelated structure. A real change of electronic state at a given structure shows against its single point, and is then listed as a doubt.", "states": "All of these are r²SCAN+rVV10's, unless a key names another method. An atom's number is its place in the cell, and a bonded neighbour is any atom within about 1.3 times the sum of the covalent radii, which at a saddle can be a mere contact. Energies count from the surface before the step, with any arriving gas far away. Atoms' moments are Hirshfeld's. A slab's gap and edges are those of the whole thin slab at its k-points, surface states and underside included, so they aren't the material's own. The dipole is the whole cell's, and is positive where its positive end is on top. The room above a site is the mean distance to the inhibitors' nearest heavy atom from points 1.5, 3 and 4.5 Å above it, each counted up to 6 Å. Positions are those of the precursor and the atoms that hold it, with the vacuum along +z.", "rates": "Rates are by transition-state theory, from each named method's energies on r²SCAN+rVV10's structures, with a value for each temperature. The spread is the range of the methods' logarithms. rev-vdW-DF2 and optB88-vdW are close kin, so their agreement shows little. Gases are ideal, with their translation, rigid rotation, symmetry number and spin. Estimated vibrations come from a rule of ours, which turns a gas's rigid motions into soft vibrations and is fitted to calculated ones, so their prefactors are only typical ones. On 919 calculated states, most of them outside that fit, it misses the free energy's thermal part by 12% on average (about 13-fold in a rate at 280 °C), and by far more with bulky ligands, so it's shifted to match a like calculated state where there is one. For a bulky precursor that is bonded or reacting on an insulator's layer, that shift instead comes from fits of ours to how tightly its structure is held, made on about 4,000 calculated states. With each face left out in turn, they miss those states' thermal part by 5% on average (about threefold in a rate at 250 °C). They're less sure in the most crowded states, and at a top that is no saddle. Every site is taken to cover 0.2 nm², to match the calculated one, to ignore its neighbours and to trap each molecule that strikes it while it's empty. Desorption follows from that by detailed balance. “At once” marks a constant over kT/h, about 10¹³ s⁻¹, where this theory fails and no spread is given. A reaction's rate is how fast an unreacted site is converted for good, if that were its only reaction. A product can fall back until its by-product leaves, or until a further step uses it up, which is assumed to take a second. Only the time that a site spends unreacted is counted, so a rate can exceed that step's. The rate includes the wait for a molecule, so it can't exceed the collisions, and methods that all reach that limit may still differ on the barrier. Tunnelling, other conformers and a weakly bound molecule's free gliding are left out, so the spread isn't the whole error. These are single steps on an ideal face, and not rates of growth."}, "known_errors": ["This method's transition states missed our check against measurements: r²SCAN+rVV10 put 18 of 19, mostly of small molecules on silicon and metals, lower against the gas than experiments do, and was off by 0.38 eV on average (76% of their mean size, or 3.7 decades in a rate at 250 °C), and rev-vdW-DF2 by 0.30 eV (59%). A second check judged r²SCAN+rVV10's mean errors by pass marks that we fixed beforehand. Its measurements are mostly of small molecules, and its desorptions mostly of weakly bound ones, near 200 K. The 55 free-energy barriers to desorption from metals were 22% off, mostly too high, which passes, but is no better than guessing one value for all (rev-vdW-DF2 was 30% off, mostly too low, and misses). Without Au and Ag r²SCAN+rVV10's error is 32%, which would miss. The 31 on bare oxides and graphite were 18% off, which passes (rev-vdW-DF2 was 29% off, and misses). The 20 prefactors of desorption were 1.5 decades off, mostly too high, which only just passes, but is no better than guessing one value for all. The 16 free-energy barriers to a first reaction on metals were 26% off, mostly too low, which misses (rev-vdW-DF2 was 26% off, mostly too low, and misses). The 14 free-energy barriers to a layer's decomposition on metals were 51% off, mostly too high, which misses, and is no better than guessing one value for all (rev-vdW-DF2 was 50% off, and misses). The worst was four times too high, in a perfect layer that left its fragments no free site, and 3 more layers gave no value. The 10 chances that a precursor reacts at a collision were 4.2 decades off, too high in 8, which misses, and is no better than guessing one value for all (rev-vdW-DF2 was 4.0 decades off, too high in 8, and misses). About half of those references are our estimates from the dose that saturates a face, whereas the calculation is for its best site. The 12 chances that H₂ or CH₄ reacts at a collision with a metal were 1.6 decades off, too high in 12, which passes (rev-vdW-DF2 was 1.0 decades off, too high in 10, and passes). The 43 full layers' densities were 27% off, which misses. On metals the outcome was right for 42 of 43 molecules that react on heating, and 18 of 27 that leave whole, which misses. Another 5 of its slowest cases hadn't ended. No rate was checked for a precursor of Mo, Ru or Hf, on a native oxide, or for any precursor on a layer.", "The layer is one packing in a small periodic cell, on an ideal slab, and a missing molecule repeats in every cell. A real layer has a range of gaps, and boundaries and dirt, and can spread aside to make room. A co-reactant can also change it, as by hydrolysing a silane's remaining ligands. So these numbers don't say whether a real film grows. No barrier in a layer has been checked against a measurement.", "Forty cases on layers were searched again, from another seed and with twice the effort. In r²SCAN+rVV10, 76 bound states moved by 0.06 eV on average (5% of the binding), and three were lower by 0.2 to 0.9 eV. 126 reactions' tops moved by 0.15 eV (13% of their mean distance from the gas's level): 12 were lower by 0.2 to 1.3 eV, and 14 higher by 0.2 to 1.0. So the fastest rate at 250 °C moved over a hundredfold on 17 of 75 faces. Both searches share their potentials and their rules for sites, and can miss the same path.", "Outside the rates, energies are electronic ones, extrapolated to no smearing, with no zero-point, thermal or entropy terms and no spin–orbit coupling. They hold for this slab and coverage, and the slab's size wasn't varied for this case.", "These are calculated steps on ideal slabs, and no forecast of whether or where a film grows, even where the methods agree. A rule that we built on such steps called 22 of 50 published cases of selective deposition rightly (44%), where always saying “no selectivity” gets 25.", "The SiO₂ slab isn't in its lowest form. The values here count from the slab as it was prepared, unless they say otherwise."], "doubts": ["This is one patch of 1.5 nm² of one glass, whose sites differ from each other and from other patches'. It has strained small rings, and hollows about 5 Å deep."], "on_the_full_layer": {"the_layer_alone": {"room_above_the_roomiest_site_Å": 3.6, "gap_eV": {"r²SCAN+rVV10": 3.87, "HSE06-D3(BJ)": 4.78}, "band_edges_from_the_vacuum_eV": {"r²SCAN+rVV10": {"highest_filled": -5.0, "lowest_empty": -1.13}, "HSE06-D3(BJ)": {"highest_filled": -5.66, "lowest_empty": -0.88}}, "dipole_e_Å": 0.12}, "binding": {"value": {"quantity": "adsorption energy of the whole precursor, which is negative where it binds", "eV": {"r²SCAN+rVV10": -0.66, "HSE06-D3(BJ)": -0.66, "optB88-vdW": -0.85, "rev-vdW-DF2": -0.6, "r²SCAN+rVV10 in VASP": -0.67}, "agreement": "The slab's 4 methods with dispersion agree on the sign, and span 0.25 eV, or 38% of r²SCAN+rVV10's value."}, "held_by": "no bond or hydrogen bond, going by distances", "shortest_distances_Å": {"its H to the face's Si": 3.04}, "height_of_its_Co_above_the_undisturbed_layer's_highest_heavy_atom_Å": 1.1, "bader_charge_of_the_bound_molecule_e": 0.0}, "reactions": [{"sort": "exchange of its C₅H₅ with the face's O–H", "equation": "O–H* + CoCp(CO)₂ → O–Co(CO)₂* + CpH"}, {"sort": "loss of its CO to the gas", "equation": "CoCp(CO)₂ → Co(C₅H₅)(CO)* + CO", "outcome": "DFT converged a saddle, which in the learned potential leads from the whole precursor to the products. On the way in between the inhibitors, the potential found no hump that lay above both its own top of the reaction and a level 1.1 eV under the gas.", "doubts": ["Some of these results are doubtful; see the notes after them."], "values": [{"quantity": "energy of the saddle, from the layer and the gas apart", "eV": {"r²SCAN+rVV10": 1.57, "HSE06-D3(BJ)": 1.4, "optB88-vdW": 1.39, "rev-vdW-DF2": 1.81, "r²SCAN+rVV10 in VASP": 1.56}, "agreement": "The slab's 4 methods with dispersion agree on the sign, and span 0.42 eV, or 27% of r²SCAN+rVV10's value."}, {"quantity": "barrier, from the bound precursor to the saddle", "eV": {"r²SCAN+rVV10": 2.23, "HSE06-D3(BJ)": 2.06, "optB88-vdW": 2.24, "rev-vdW-DF2": 2.41, "r²SCAN+rVV10 in VASP": 2.23}, "agreement": "The slab's 4 methods with dispersion span 0.35 eV, or 16% of r²SCAN+rVV10's value."}, {"quantity": "that top less the same reaction's on the clean face, each from its own reactants apart, in its own cell and at its own best site, which needn't be the same one", "eV": {"r²SCAN+rVV10": 0.31, "HSE06-D3(BJ)": 0.3, "optB88-vdW": 0.22, "rev-vdW-DF2": 0.4}, "agreement": "The slab's 4 methods with dispersion agree on the sign, and span 0.18 eV, or 58% of r²SCAN+rVV10's value."}, {"quantity": "reaction energy with all the products on the surface, from the layer and the gas apart", "eV": {"r²SCAN+rVV10": 1.44, "HSE06-D3(BJ)": 1.21, "optB88-vdW": 1.23, "rev-vdW-DF2": 1.66, "r²SCAN+rVV10 in VASP": 1.44}, "agreement": "The slab's 4 methods with dispersion agree on the sign, and span 0.45 eV, or 31% of r²SCAN+rVV10's value."}, {"quantity": "reaction energy with its last product in the gas, from the layer and the gas apart", "eV": {"r²SCAN+rVV10": 1.64, "HSE06-D3(BJ)": 1.38, "optB88-vdW": 1.47, "rev-vdW-DF2": 1.8, "r²SCAN+rVV10 in VASP": 1.64}, "agreement": "The slab's 4 methods with dispersion agree on the sign, and span 0.42 eV, or 26% of r²SCAN+rVV10's value."}], "notes": ["In HSE06-D3(BJ) the atoms' moments differ much from r²SCAN+rVV10's in the reaction's top."], "states": [{"state": "the reaction's top", "energy_eV": 1.57, "lengths_Å": {"Co153–O90": 2.1, "Co153–C166": 2.53}, "height_of_its_Co_above_the_undisturbed_layer's_highest_heavy_atom_Å": -1.4, "bonded_neighbours_Å": {"O90": "H91 0.96, Si69 1.65, Co153 2.10", "Co153": "C164 1.71, C154 2.02, C158 2.04, C156 2.10, C157 2.13, C155 2.13, O90 2.10", "C166": "O167 1.15"}, "bader_charges_e": {"O90": -1.42, "Co153": 0.8, "C166": 1.06}, "gap_eV": {"r²SCAN+rVV10": 1.41, "HSE06-D3(BJ)": 2.38}, "dipole_e_Å": -0.09}, {"state": "the products on the surface", "energy_eV": 1.44, "lengths_Å": {"Co153–O90": 2.04, "Co153–C166": 3.66}, "height_of_its_Co_above_the_undisturbed_layer's_highest_heavy_atom_Å": -1.6, "bonded_neighbours_Å": {"O90": "H91 0.96, Si69 1.65, Co153 2.04", "Co153": "C164 1.71, C158 2.00, C154 2.04, C156 2.07, C157 2.09, C155 2.11, O90 2.04", "C166": "O167 1.13"}, "bader_charges_e": {"O90": -1.42, "Co153": 0.73, "C166": 1.19}, "gap_eV": {"r²SCAN+rVV10": 1.68, "HSE06-D3(BJ)": 3.31}, "dipole_e_Å": -0.12}, {"state": "the surface without what leaves", "energy_eV": 1.64, "lengths_Å": {"Co153–O90": 2.04}, "height_of_its_Co_above_the_undisturbed_layer's_highest_heavy_atom_Å": -1.6, "bonded_neighbours_Å": {"O90": "H91 0.96, Si69 1.65, Co153 2.04", "Co153": "C164 1.70, C158 2.00, C154 2.03, C156 2.07, C157 2.10, C155 2.11, O90 2.04"}, "bader_charges_e": {"O90": -1.43, "Co153": 0.72}, "gap_eV": {"r²SCAN+rVV10": 1.68, "HSE06-D3(BJ)": 3.26}, "dipole_e_Å": -0.08}], "notes_on_the_results": {"doubts": ["The single point of the reaction's top lies 0.06 eV below the run that made its structure, so the two are probably in different electronic states."]}}, {"sort": "an attack at a lone pair of the inhibitor's N", "equation": "[C₄H₁₂NSi]* + CoCp(CO)₂ → [C₄H₁₂NSi]Co(C₅H₅)(CO)* + CO", "outcome": "DFT converged a saddle, which in the learned potential leads from the whole precursor to the products. On the way in between the inhibitors, the potential found no hump that lay above both its own top of the reaction and a level 1.1 eV under the gas.", "values": [{"quantity": "energy of the saddle, from the layer and the gas apart", "eV": {"r²SCAN+rVV10": 1.43, "HSE06-D3(BJ)": 1.46, "optB88-vdW": 1.31, "rev-vdW-DF2": 1.59, "r²SCAN+rVV10 in VASP": 1.43}, "agreement": "The slab's 4 methods with dispersion agree on the sign, and span 0.28 eV, or 20% of r²SCAN+rVV10's value."}, {"quantity": "barrier, from the bound precursor to the saddle", "eV": {"r²SCAN+rVV10": 2.09, "HSE06-D3(BJ)": 2.12, "optB88-vdW": 2.16, "rev-vdW-DF2": 2.19, "r²SCAN+rVV10 in VASP": 2.1}, "agreement": "The slab's 4 methods with dispersion span 0.10 eV, or 5% of r²SCAN+rVV10's value."}, {"quantity": "reaction energy with all the products on the surface, from the layer and the gas apart", "eV": {"r²SCAN+rVV10": 1.35, "HSE06-D3(BJ)": 1.31, "optB88-vdW": 1.21, "rev-vdW-DF2": 1.48, "r²SCAN+rVV10 in VASP": 1.34}, "agreement": "The slab's 4 methods with dispersion agree on the sign, and span 0.27 eV, or 20% of r²SCAN+rVV10's value."}, {"quantity": "reaction energy with its last product in the gas, from the layer and the gas apart", "eV": {"r²SCAN+rVV10": 1.55, "HSE06-D3(BJ)": 1.45, "optB88-vdW": 1.43, "rev-vdW-DF2": 1.66, "r²SCAN+rVV10 in VASP": 1.55}, "agreement": "The slab's 4 methods with dispersion agree on the sign, and span 0.23 eV, or 15% of r²SCAN+rVV10's value."}], "notes": ["HSE06-D3(BJ)'s values are less sure, since the program warned of the reaction's top (uncompensated moments).", "In HSE06-D3(BJ) the atoms' moments differ much from r²SCAN+rVV10's in the reaction's top."], "states": [{"state": "the reaction's top", "energy_eV": 1.43, "lengths_Å": {"Co153–N127": 2.12, "Co153–C164": 2.31}, "height_of_its_Co_above_the_undisturbed_layer's_highest_heavy_atom_Å": -0.1, "bonded_neighbours_Å": {"N127": "C126 1.48, C128 1.48, Si117 1.79, Co153 2.12", "Co153": "C166 1.71, C154 2.08, C155 2.10, C158 2.17, C157 2.18, C156 2.20, C164 2.31, N127 2.12", "C164": "O165 1.15, Co153 2.31"}, "bader_charges_e": {"N127": -1.42, "Co153": 0.78, "C164": 0.97}, "moments_muB": {"cell": 0.0, "Co153": 0.13}, "gap_eV": {"r²SCAN+rVV10": 1.31, "HSE06-D3(BJ)": 2.03}, "dipole_e_Å": -0.71}, {"state": "the products on the surface", "energy_eV": 1.35, "lengths_Å": {"Co153–N127": 2.03, "Co153–C164": 3.14}, "height_of_its_Co_above_the_undisturbed_layer's_highest_heavy_atom_Å": -0.2, "bonded_neighbours_Å": {"N127": "C126 1.48, C128 1.49, Si117 1.80, Co153 2.03", "Co153": "C166 1.69, C155 2.03, C154 2.03, C157 2.12, C158 2.12, C156 2.13, N127 2.03", "C164": "O165 1.13"}, "bader_charges_e": {"N127": -1.42, "Co153": 0.69, "C164": 1.13}, "gap_eV": {"r²SCAN+rVV10": 1.74, "HSE06-D3(BJ)": 2.71}, "dipole_e_Å": -0.56}, {"state": "the surface without what leaves", "energy_eV": 1.55, "lengths_Å": {"Co153–N127": 2.03}, "height_of_its_Co_above_the_undisturbed_layer's_highest_heavy_atom_Å": -0.2, "bonded_neighbours_Å": {"N127": "C126 1.48, C128 1.48, Si117 1.80, Co153 2.03", "Co153": "C166 1.69, C155 2.02, C154 2.04, C158 2.12, C157 2.12, C156 2.13, N127 2.03"}, "bader_charges_e": {"N127": -1.42, "Co153": 0.67}, "gap_eV": {"r²SCAN+rVV10": 1.66, "HSE06-D3(BJ)": 2.67}, "dipole_e_Å": -0.43}], "positions_Å": {"the reaction's top": "Si117 5.78 5.93 16.16; C126 6.78 4.90 18.49; N127 5.82 5.90 17.96; C128 4.48 5.51 18.44; Co153 6.33 7.84 18.63; C154 7.22 9.62 18.01; C155 7.46 9.42 19.42; C156 8.27 8.28 19.57; C157 8.48 7.73 18.27; C158 7.88 8.59 17.30; H159 6.64 10.41 17.58; H160 7.08 10.04 20.22; H161 8.61 7.85 20.50; H162 9.06 6.84 18.04; H163 7.91 8.47 16.24; C164 5.93 7.03 20.75; O165 5.81 7.73 21.65; C166 4.75 8.48 18.63; O167 3.71 9.00 18.59"}}], "rates": {"celsius": [150, 250, 350], "gas_pressure_Pa": 10, "log10_collisions_with_a_site_per_second": [4.3, 4.2, 4.2], "the_whole_molecule": {"vibrations": "estimated", "entropy_of_adsorption_J_per_mol_K_at_250_C_and_1_bar": -175, "desorption": {"log10_prefactor_per_second_at_250_C": 17.2, "arrhenius_activation_energy_eV_at_250_C": {"r²SCAN+rVV10": 0.54, "rev-vdW-DF2": 0.49, "optB88-vdW": 0.74, "HSE06-D3(BJ)": 0.55}, "log10_rate_constant_per_second": {"r²SCAN+rVV10": [10.7, 11.9, 12.8], "rev-vdW-DF2": [11.3, 12.5, "at once"], "optB88-vdW": [8.4, 10.1, 11.2], "HSE06-D3(BJ)": [10.6, 11.9, 12.7], "spread": [2.9, 2.4, null]}}, "log10_share_of_sites_taken_if_it_did_not_react": {"r²SCAN+rVV10": [-6.4, -7.7, -8.6], "rev-vdW-DF2": [-7.0, -8.2, -9.0], "optB88-vdW": [-4.1, -5.9, -7.0], "HSE06-D3(BJ)": [-6.3, -7.7, -8.5], "spread": [2.9, 2.3, 2.0]}}, "reactions": [{"equation": "O–H* + CoCp(CO)₂ → O–Co(CO)₂* + CpH"}, {"equation": "CoCp(CO)₂ → Co(C₅H₅)(CO)* + CO", "vibrations": "estimated", "over_its_transition_state_from_the_bound_molecule": {"log10_prefactor_per_second_at_250_C": 12.0, "log10_rate_constant_per_second": {"r²SCAN+rVV10": [-14.0, -9.0, -5.6], "rev-vdW-DF2": [-16.2, -10.8, -7.1], "optB88-vdW": [-14.2, -9.2, -5.8], "HSE06-D3(BJ)": [-12.0, -7.4, -4.3], "spread": [4.2, 3.4, 2.8]}}, "log10_rate_per_site_per_second_if_it_were_the_only_reaction": {"r²SCAN+rVV10": [-20.3, -16.7, -14.2], "rev-vdW-DF2": [-23.2, -19.0, -16.1], "optB88-vdW": [-18.3, -15.0, -12.8], "HSE06-D3(BJ)": [-18.3, -15.1, -12.8], "spread": [4.9, 4.0, 3.3]}}, {"equation": "[C₄H₁₂NSi]* + CoCp(CO)₂ → [C₄H₁₂NSi]Co(C₅H₅)(CO)* + CO, where the inhibitor's group is in square brackets", "vibrations": "estimated", "over_its_transition_state_from_the_bound_molecule": {"log10_prefactor_per_second_at_250_C": 11.8, "arrhenius_activation_energy_eV_at_250_C": {"r²SCAN+rVV10": 2.06, "rev-vdW-DF2": 2.16, "optB88-vdW": 2.12, "HSE06-D3(BJ)": 2.09}, "log10_rate_constant_per_second": {"r²SCAN+rVV10": [-12.7, -8.0, -4.9], "rev-vdW-DF2": [-14.0, -9.1, -5.7], "optB88-vdW": [-13.5, -8.7, -5.4], "HSE06-D3(BJ)": [-13.1, -8.4, -5.1], "spread": [1.3, 1.1, 0.8]}}, "log10_reverse_rate_constant_per_second": {"r²SCAN+rVV10": [11.3, 11.5, 11.6], "rev-vdW-DF2": [11.0, 11.2, 11.3], "optB88-vdW": [11.1, 11.3, 11.5], "HSE06-D3(BJ)": [10.5, 10.8, 11.1], "spread": [0.8, 0.7, 0.5]}, "desorption_of_its_by_product": "at once", "log10_chance_that_a_colliding_molecule_reacts_before_it_leaves": {"r²SCAN+rVV10": [-23.4, -20.0, -17.6], "rev-vdW-DF2": [-25.3, -21.5, -18.9], "optB88-vdW": [-21.9, -18.8, -16.6], "HSE06-D3(BJ)": [-23.7, -20.2, -17.8], "spread": [3.4, 2.7, 2.3]}, "log10_rate_per_site_per_second_if_it_were_the_only_reaction": {"r²SCAN+rVV10": [-19.1, -15.7, -13.4], "rev-vdW-DF2": [-21.0, -17.3, -14.7], "optB88-vdW": [-17.6, -14.5, -12.4], "HSE06-D3(BJ)": [-19.4, -16.0, -13.6], "spread": [3.4, 2.8, 2.3]}}]}}, "on_the_layer_with_one_molecule_missing": {"the_layer_alone": {"room_above_the_roomiest_site_Å": 5.0, "gap_eV": {"r²SCAN+rVV10": 3.87, "HSE06-D3(BJ)": 4.79}, "band_edges_from_the_vacuum_eV": {"r²SCAN+rVV10": {"highest_filled": -5.25, "lowest_empty": -1.38}, "HSE06-D3(BJ)": {"highest_filled": -5.95, "lowest_empty": -1.16}}, "dipole_e_Å": -0.1}, "binding": {"value": {"quantity": "adsorption energy of the whole precursor, which is negative where it binds", "eV": {"r²SCAN+rVV10": -0.67, "HSE06-D3(BJ)": -0.69, "optB88-vdW": -0.87, "rev-vdW-DF2": -0.59, "ωB97M-V": -0.72, "r²SCAN+rVV10 in VASP": -0.68}, "agreement": "The slab's 5 methods with dispersion agree on the sign, and span 0.28 eV, or 42% of r²SCAN+rVV10's value."}, "held_by": "no bond or hydrogen bond, going by distances", "shortest_distances_Å": {"its H to the face's O": 2.38}, "height_of_its_Co_above_the_undisturbed_layer's_highest_heavy_atom_Å": -0.6, "bader_charge_of_the_bound_molecule_e": 0.0, "notes_on_the_results": {"doubts": ["The search met a form of the layer that lies 0.30 eV below the one that it was given, and its energies count from that."]}}, "reactions": [{"sort": "exchange of its C₅H₅ with the face's O–H", "equation": "O–H* + CoCp(CO)₂ → O–Co(CO)₂* + CpH"}, {"sort": "loss of its CO to the gas", "equation": "CoCp(CO)₂ → Co(C₅H₅)(CO)* + CO", "outcome": "DFT converged a saddle, which in the learned potential leads from the whole precursor to the products. On the way in between the inhibitors, the potential found no hump that lay above both its own top of the reaction and a level 1.1 eV under the gas.", "values": [{"quantity": "energy of the saddle, from the layer and the gas apart", "eV": {"r²SCAN+rVV10": 1.5, "HSE06-D3(BJ)": 1.3, "optB88-vdW": 1.24, "rev-vdW-DF2": 1.63, "ωB97M-V": 1.0, "r²SCAN+rVV10 in VASP": 1.49}, "agreement": "The slab's 5 methods with dispersion agree on the sign, and span 0.63 eV, or 42% of r²SCAN+rVV10's value."}, {"quantity": "barrier, from the bound precursor to the saddle", "eV": {"r²SCAN+rVV10": 2.16, "HSE06-D3(BJ)": 1.99, "optB88-vdW": 2.12, "rev-vdW-DF2": 2.23, "ωB97M-V": 1.72, "r²SCAN+rVV10 in VASP": 2.17}, "agreement": "The slab's 5 methods with dispersion span 0.51 eV, or 24% of r²SCAN+rVV10's value."}, {"quantity": "that top less the same reaction's on the clean face, each from its own reactants apart, in its own cell and at its own best site, which needn't be the same one", "eV": {"r²SCAN+rVV10": 0.24, "HSE06-D3(BJ)": 0.2, "optB88-vdW": 0.07, "rev-vdW-DF2": 0.22, "ωB97M-V": 0.07}, "agreement": "The slab's 5 methods with dispersion agree on the sign, and span 0.17 eV, or 71% of r²SCAN+rVV10's value."}, {"quantity": "reaction energy with all the products on the surface, from the layer and the gas apart", "eV": {"r²SCAN+rVV10": 1.47, "HSE06-D3(BJ)": 1.21, "optB88-vdW": 1.2, "rev-vdW-DF2": 1.59, "ωB97M-V": 0.82, "r²SCAN+rVV10 in VASP": 1.47}, "agreement": "The slab's 5 methods with dispersion agree on the sign, and span 0.77 eV, or 52% of r²SCAN+rVV10's value."}, {"quantity": "reaction energy with its last product in the gas, from the layer and the gas apart", "eV": {"r²SCAN+rVV10": 1.7, "HSE06-D3(BJ)": 1.41, "optB88-vdW": 1.48, "rev-vdW-DF2": 1.79, "ωB97M-V": 1.03, "r²SCAN+rVV10 in VASP": 1.7}, "agreement": "The slab's 5 methods with dispersion agree on the sign, and span 0.76 eV, or 45% of r²SCAN+rVV10's value."}], "states": [{"state": "the reaction's top", "energy_eV": 1.5, "lengths_Å": {"Co136–O76": 2.11, "Co136–C149": 2.68}, "height_of_its_Co_above_the_undisturbed_layer's_highest_heavy_atom_Å": -2.1, "bonded_neighbours_Å": {"O76": "Si67 1.64, Si69 1.65, Co136 2.11", "Co136": "C147 1.70, C137 2.00, C141 2.03, C139 2.09, C138 2.11, C140 2.13, O76 2.11", "C149": "O150 1.14"}, "bader_charges_e": {"O76": -1.65, "Co136": 0.77, "C149": 1.09}, "gap_eV": {"r²SCAN+rVV10": 1.41, "HSE06-D3(BJ)": 3.03}, "dipole_e_Å": -0.45}, {"state": "the products on the surface", "energy_eV": 1.47, "lengths_Å": {"Co136–O76": 2.06, "Co136–C149": 3.45}, "height_of_its_Co_above_the_undisturbed_layer's_highest_heavy_atom_Å": -2.1, "bonded_neighbours_Å": {"O76": "Si67 1.63, Si69 1.64, Co136 2.06", "Co136": "C147 1.70, C141 2.01, C137 2.02, C139 2.08, C138 2.10, C140 2.11, O76 2.06", "C149": "O150 1.13"}, "bader_charges_e": {"O76": -1.65, "Co136": 0.72, "C149": 1.18}, "gap_eV": {"r²SCAN+rVV10": 1.62, "HSE06-D3(BJ)": 3.12}, "dipole_e_Å": -0.43}, {"state": "the surface without what leaves", "energy_eV": 1.7, "lengths_Å": {"Co136–O76": 2.06}, "height_of_its_Co_above_the_undisturbed_layer's_highest_heavy_atom_Å": -2.1, "bonded_neighbours_Å": {"O76": "Si67 1.63, Si69 1.64, Co136 2.06", "Co136": "C147 1.70, C141 2.00, C137 2.02, C139 2.08, C138 2.10, C140 2.11, O76 2.06"}, "bader_charges_e": {"O76": -1.65, "Co136": 0.71}, "gap_eV": {"r²SCAN+rVV10": 1.66, "HSE06-D3(BJ)": 3.06}, "dipole_e_Å": -0.41}], "notes_on_the_results": {"doubts": ["The search met a form of the layer that lies 0.30 eV below the one that it was given, and its energies count from that."]}}, {"sort": "an attack at a lone pair of the inhibitor's N", "equation": "[C₄H₁₂NSi]* + CoCp(CO)₂ → [C₄H₁₂NSi]Co(C₅H₅)(CO)* + CO", "outcome": "DFT converged a saddle, which in the learned potential leads from the whole precursor to the products. On the way in between the inhibitors, the potential found no hump that lay above both its own top of the reaction and a level 1.1 eV under the gas.", "values": [{"quantity": "energy of the saddle, from the layer and the gas apart", "eV": {"r²SCAN+rVV10": 1.25, "HSE06-D3(BJ)": 1.16, "optB88-vdW": 1.1, "rev-vdW-DF2": 1.36, "ωB97M-V": 0.89, "r²SCAN+rVV10 in VASP": 1.24}, "agreement": "The slab's 5 methods with dispersion agree on the sign, and span 0.47 eV, or 38% of r²SCAN+rVV10's value."}, {"quantity": "barrier, from the bound precursor to the saddle", "eV": {"r²SCAN+rVV10": 1.92, "HSE06-D3(BJ)": 1.85, "optB88-vdW": 1.97, "rev-vdW-DF2": 1.95, "ωB97M-V": 1.61, "r²SCAN+rVV10 in VASP": 1.92}, "agreement": "The slab's 5 methods with dispersion span 0.36 eV, or 19% of r²SCAN+rVV10's value."}, {"quantity": "reaction energy with all the products on the surface, from the layer and the gas apart", "eV": {"r²SCAN+rVV10": 1.14, "HSE06-D3(BJ)": 1.02, "optB88-vdW": 0.97, "rev-vdW-DF2": 1.2, "ωB97M-V": 0.61, "r²SCAN+rVV10 in VASP": 1.13}, "agreement": "The slab's 5 methods with dispersion agree on the sign, and span 0.59 eV, or 52% of r²SCAN+rVV10's value."}, {"quantity": "reaction energy with its last product in the gas, from the layer and the gas apart", "eV": {"r²SCAN+rVV10": 1.31, "HSE06-D3(BJ)": 1.15, "optB88-vdW": 1.17, "rev-vdW-DF2": 1.34, "ωB97M-V": 0.72, "r²SCAN+rVV10 in VASP": 1.31}, "agreement": "The slab's 5 methods with dispersion agree on the sign, and span 0.62 eV, or 47% of r²SCAN+rVV10's value."}], "notes": ["HSE06-D3(BJ)'s values are less sure, since the program warned of the reaction's top (uncompensated moments).", "In HSE06-D3(BJ) the atoms' moments differ much from r²SCAN+rVV10's in the reaction's top.", "ωB97M-V's values are less sure, since the program warned of the reaction's top (uncompensated moments).", "In ωB97M-V the atoms' moments differ much from r²SCAN+rVV10's in the reaction's top."], "states": [{"state": "the reaction's top", "energy_eV": 1.25, "lengths_Å": {"Co136–N110": 2.15, "Co136–C147": 2.35}, "height_of_its_Co_above_the_undisturbed_layer's_highest_heavy_atom_Å": 0.4, "bonded_neighbours_Å": {"N110": "C111 1.48, C109 1.48, Si100 1.78, Co136 2.15", "Co136": "C149 1.71, C140 2.10, C139 2.10, C137 2.17, C141 2.18, C138 2.19, C147 2.35, N110 2.15", "C147": "O148 1.15, Co136 2.35"}, "bader_charges_e": {"N110": -1.44, "Co136": 0.77, "C147": 0.99}, "moments_muB": {"cell": 0.0, "Co136": 0.12}, "gap_eV": {"r²SCAN+rVV10": 1.36, "HSE06-D3(BJ)": 2.12}, "dipole_e_Å": -0.8}, {"state": "the products on the surface", "energy_eV": 1.14, "lengths_Å": {"Co136–N110": 2.04, "Co136–C147": 3.26}, "height_of_its_Co_above_the_undisturbed_layer's_highest_heavy_atom_Å": 0.3, "bonded_neighbours_Å": {"N110": "C111 1.48, C109 1.49, Si100 1.79, Co136 2.04", "Co136": "C149 1.70, C140 2.04, C139 2.04, C137 2.10, C141 2.12, C138 2.13, N110 2.04", "C147": "O148 1.13"}, "bader_charges_e": {"N110": -1.43, "Co136": 0.67, "C147": 1.15}, "gap_eV": {"r²SCAN+rVV10": 1.96, "HSE06-D3(BJ)": 2.94}, "dipole_e_Å": -0.66}, {"state": "the surface without what leaves", "energy_eV": 1.31, "lengths_Å": {"Co136–N110": 2.03}, "height_of_its_Co_above_the_undisturbed_layer's_highest_heavy_atom_Å": 0.4, "bonded_neighbours_Å": {"N110": "C111 1.48, C109 1.49, Si100 1.79, Co136 2.03", "Co136": "C149 1.70, C140 2.03, C139 2.06, C137 2.10, C141 2.11, C138 2.12, N110 2.03"}, "bader_charges_e": {"N110": -1.43, "Co136": 0.65}, "gap_eV": {"r²SCAN+rVV10": 1.94, "HSE06-D3(BJ)": 2.95}, "dipole_e_Å": -0.52}], "positions_Å": {"the reaction's top": "Si100 6.63 6.86 16.67; C109 6.90 5.09 18.70; N110 5.91 5.96 18.03; C111 4.77 5.11 17.61; Co136 5.28 7.51 19.38; C137 3.52 8.25 18.35; C138 3.18 8.02 19.70; C139 4.05 8.79 20.50; C140 4.89 9.55 19.62; C141 4.54 9.24 18.28; H142 3.04 7.80 17.49; H143 2.42 7.33 20.06; H144 4.08 8.82 21.58; H145 5.65 10.25 19.93; H146 4.97 9.67 17.39; C147 4.61 5.72 20.76; O148 4.36 5.87 21.87; C149 6.75 7.56 20.26; O150 7.73 7.70 20.86"}, "notes_on_the_results": {"doubts": ["The search met a form of the layer that lies 0.30 eV below the one that it was given, and its energies count from that."]}}], "rates": {"celsius": [150, 250, 350], "gas_pressure_Pa": 10, "log10_collisions_with_a_site_per_second": [4.3, 4.2, 4.2], "the_whole_molecule": {"vibrations": "estimated", "entropy_of_adsorption_J_per_mol_K_at_250_C_and_1_bar": -175, "desorption": {"log10_prefactor_per_second_at_250_C": 17.2, "arrhenius_activation_energy_eV_at_250_C": {"r²SCAN+rVV10": 0.55, "rev-vdW-DF2": 0.48, "optB88-vdW": 0.76, "HSE06-D3(BJ)": 0.58, "ωB97M-V": 0.61}, "log10_rate_constant_per_second": {"r²SCAN+rVV10": [10.6, 11.9, 12.7], "rev-vdW-DF2": [11.4, 12.5, "at once"], "optB88-vdW": [8.1, 9.9, 11.0], "HSE06-D3(BJ)": [10.3, 11.6, 12.5], "ωB97M-V": [9.9, 11.4, 12.3], "spread": [3.3, 2.6, null]}}, "log10_share_of_sites_taken_if_it_did_not_react": {"r²SCAN+rVV10": [-6.3, -7.6, -8.5], "rev-vdW-DF2": [-7.1, -8.3, -9.1], "optB88-vdW": [-3.8, -5.6, -6.8], "HSE06-D3(BJ)": [-6.0, -7.4, -8.3], "ωB97M-V": [-5.7, -7.1, -8.1], "spread": [3.3, 2.7, 2.3]}}, "reactions": [{"equation": "O–H* + CoCp(CO)₂ → O–Co(CO)₂* + CpH"}, {"equation": "CoCp(CO)₂ → Co(C₅H₅)(CO)* + CO", "vibrations": "estimated", "over_its_transition_state_from_the_bound_molecule": {"log10_prefactor_per_second_at_250_C": 12.2, "log10_rate_constant_per_second": {"r²SCAN+rVV10": [-13.0, -8.2, -4.9], "rev-vdW-DF2": [-13.8, -8.8, -5.4], "optB88-vdW": [-12.5, -7.7, -4.5], "HSE06-D3(BJ)": [-10.9, -6.5, -3.5], "ωB97M-V": [-7.7, -3.9, -1.3], "spread": [6.1, 4.9, 4.1]}}, "log10_rate_per_site_per_second_if_it_were_the_only_reaction": {"r²SCAN+rVV10": [-19.3, -15.8, -13.4], "rev-vdW-DF2": [-20.9, -17.1, -14.5], "optB88-vdW": [-16.3, -13.4, -11.4], "HSE06-D3(BJ)": [-16.9, -13.9, -11.8], "ωB97M-V": [-13.4, -11.0, -9.4], "spread": [7.5, 6.1, 5.1]}}, {"equation": "[C₄H₁₂NSi]* + CoCp(CO)₂ → [C₄H₁₂NSi]Co(C₅H₅)(CO)* + CO, where the inhibitor's group is in square brackets", "vibrations": "estimated", "over_its_transition_state_from_the_bound_molecule": {"log10_prefactor_per_second_at_250_C": 12.0, "arrhenius_activation_energy_eV_at_250_C": {"r²SCAN+rVV10": 1.88, "rev-vdW-DF2": 1.91, "optB88-vdW": 1.93, "HSE06-D3(BJ)": 1.81, "ωB97M-V": 1.57}, "log10_rate_constant_per_second": {"r²SCAN+rVV10": [-10.3, -6.1, -3.2], "rev-vdW-DF2": [-10.7, -6.4, -3.4], "optB88-vdW": [-11.0, -6.6, -3.6], "HSE06-D3(BJ)": [-9.5, -5.4, -2.6], "ωB97M-V": [-6.6, -3.1, -0.7], "spread": [4.4, 3.5, 2.9]}}, "log10_reverse_rate_constant_per_second": {"r²SCAN+rVV10": [11.0, 11.3, 11.4], "rev-vdW-DF2": [10.5, 10.8, 11.0], "optB88-vdW": [10.8, 11.1, 11.3], "HSE06-D3(BJ)": [10.7, 11.0, 11.2], "ωB97M-V": [9.0, 9.6, 10.1], "spread": [2.0, 1.7, 1.3]}, "desorption_of_its_by_product": "at once", "log10_chance_that_a_colliding_molecule_reacts_before_it_leaves": {"r²SCAN+rVV10": [-20.9, -17.9, -15.9], "rev-vdW-DF2": [-22.2, -18.9, -16.7], "optB88-vdW": [-19.1, -16.5, -14.7], "HSE06-D3(BJ)": [-19.8, -17.0, -15.1], "ωB97M-V": [-16.6, -14.4, -12.9], "spread": [5.6, 4.5, 3.8]}, "log10_rate_per_site_per_second_if_it_were_the_only_reaction": {"r²SCAN+rVV10": [-16.6, -13.7, -11.7], "rev-vdW-DF2": [-17.9, -14.7, -12.5], "optB88-vdW": [-14.9, -12.3, -10.5], "HSE06-D3(BJ)": [-15.5, -12.8, -10.9], "ωB97M-V": [-12.3, -10.2, -8.7], "spread": [5.6, 4.5, 3.8]}}]}}, "run_times": ["annealing of the layer with the learned potential PET-MAD and D3(BJ), 2 runs (135 to 152 atoms): 984 to 1,276 s each on 16 vCPUs (AMD EPYC).", "search for the precursor's poses on the layer with the learned potential PET-MAD and D3(BJ), 2 runs (150 to 167 atoms): 518 to 838 s each on 16 vCPUs (AMD EPYC, Intel Xeon).", "search for the precursor's reaction in the layer with the learned potential PET-MAD and D3(BJ), 6 runs (150 to 167 atoms): 2,295 to 4,056 s each on 16 vCPUs (AMD EPYC, Intel Xeon).", "r²SCAN+rVV10 relaxation of a molecule in our DFT code, with the learned potential PET-MAD choosing the steps, 3 runs (2 to 15 atoms): 14 to 67 s each on 8 vCPUs (AMD EPYC).", "r²SCAN+rVV10 single point of a molecule in our DFT code, with a search for lower electronic states, 3 runs (2 to 15 atoms): 18 to 53 s each on 8 vCPUs (AMD EPYC).", "r²SCAN+rVV10 relaxation in our DFT code, with the learned potential PET-MAD choosing the steps, 29 runs (135 to 167 atoms): 20 to 2,648 s each on 16 vCPUs (AMD EPYC, Intel Xeon).", "anneals by molecular dynamics, and relaxations with a learned potential, and not DFT, 8 runs (150 to 167 atoms): 150 to 233 s each on one shared H100.", "r²SCAN+rVV10 single point in our DFT code, with a search for lower electronic states, 26 runs (135 to 167 atoms): 89 to 535 s each on 16 vCPUs (AMD EPYC, Intel Xeon).", "r²SCAN+rVV10 search for a saddle in our DFT code, with the learned potential PET-MAD choosing the steps, 11 runs (150 to 167 atoms): 135 to 1,574 s each on 16 vCPUs (AMD EPYC, Intel Xeon).", "rev-vdW-DF2 single point in our DFT code, with a search for lower electronic states, 2 runs (135 to 152 atoms): 57 to 66 s each on 16 vCPUs (AMD EPYC).", "optB88-vdW single point in our DFT code, with a search for lower electronic states, 2 runs (135 to 152 atoms): 66 to 127 s each on 16 vCPUs (AMD EPYC, Intel Xeon).", "HSE06-D3(BJ) single point in our DFT code, with a search for lower electronic states, 2 runs (135 to 152 atoms): 14 to 20 s each on one H200.", "rev-vdW-DF2 single point of a molecule in our DFT code, with a search for lower electronic states, 3 runs (2 to 15 atoms): 12 to 25 s each on 8 vCPUs (AMD EPYC).", "optB88-vdW single point of a molecule in our DFT code, with a search for lower electronic states, 3 runs (2 to 15 atoms): 10 to 26 s each on 8 vCPUs (AMD EPYC).", "HSE06-D3(BJ) single point of a molecule in our DFT code, with a search for lower electronic states (15 atoms): 11 s on one H100.", "HSE06-D3(BJ) single point of a molecule in our DFT code, with a search for lower electronic states, 2 runs (2 to 11 atoms): 11 to 21 s each on 8 vCPUs (AMD EPYC).", "rev-vdW-DF2 single points on 10 structures in our DFT code, with a search for lower electronic states, 2 runs (150 to 167 atoms): 796 to 814 s each on 16 vCPUs (AMD EPYC).", "optB88-vdW single points on 10 structures in our DFT code, with a search for lower electronic states, 2 runs (150 to 167 atoms): 2,029 to 2,848 s each on 16 vCPUs (Intel Xeon).", "HSE06-D3(BJ) single points on 10 structures in our DFT code, with a search for lower electronic states, 2 runs (150 to 167 atoms): 5,204 to 18,985 s each on 16 vCPUs (AMD EPYC, Intel Xeon).", "ωB97M-V single point in our DFT code, with a search for lower electronic states (135 atoms): 29 s on one H200.", "ωB97M-V single point of a molecule in our DFT code, with a search for lower electronic states (15 atoms): 23 s on one H100.", "ωB97M-V single point of a molecule in our DFT code, with a search for lower electronic states, 2 runs (2 to 11 atoms): 28 to 65 s each on 8 vCPUs (AMD EPYC).", "a run of our DFT code that needed more memory (150 atoms): 622 s on 16 vCPUs (AMD EPYC).", "ωB97M-V single points on 10 structures in our DFT code, with a search for lower electronic states (150 atoms): 28,006 s on 32 vCPUs (Intel Xeon)."]}